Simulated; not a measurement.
{"formula": "Pd5AuH4", "space_group": "C2/m", "property": "optical response and colour of a metal", "method": {"name": "r²SCAN", "program": "dft", "known_error": "In our tests on 21 metals, its reflectance near 633 nm missed the measured one by 4 percentage points in the median, but by 19 to 28 in copper, TiN and AuAl₂, and in an earlier test by 38 in VN."}, "notes": ["The spectrum is that of independent particles, without local fields or spin–orbit coupling. The free electrons' damping isn't calculated, but taken as 0.1 eV. The transitions between bands are smeared by 0.1 eV, and their lifetimes, which would smooth peaks and dips, are left out.", "A reflectance is a flat surface's at normal incidence, and the colour is that of its mirror reflection in daylight. They and ε are means over polarisations. The film is free-standing and has that mean ε, and the sunlight is AM1.5G. The sphere is far smaller than the wavelength, and a value for a range is a mean over photon energy.", "The lowest plasmon is taken as the first energy at which ε₁ rises through zero with an ε₂ under 2, or under 5 if that zero is sharp."], "structure": {"cell": {"a": 12.821, "b": 2.904, "c": 5.978, "beta": 105.33}, "sites": [["Pd", "2a", 0, 0, 0], ["Pd", "4i", 0.3333, 0, 0.1635], ["Pd", "4i", 0.3388, 0, 0.6534], ["Au", "2c", 0, 0, 0.5], ["H", "4i", 0.2484, 0, 0.3484], ["H", "4i", 0.4092, 0, 0.9545]], "relaxed_in": "r²SCAN", "starting_structure": "a calculated one from the Alexandria database"}, "values": {"unscreened_plasma_energy_of_free_electrons_eV": 5.09, "least_unscreened_plasma_energy_over_polarisations_eV": 4.25, "polarisation_of_plasmon_and_onset": "in the direction in which the crystal conducts best", "lowest_plasmon_eV": null, "interband_onset_eV": null, "reflectance_percent": {"450 nm": 53, "550 nm": 60, "633 nm": 59, "650 nm": 60}, "permittivity_at_633_nm": {"ε1": -6.3, "ε2": 17}, "interband_ε2": {"0.5 eV": 36, "0.75 eV": 35, "1 eV": 33, "1.25 eV": 29, "1.5 eV": 22, "2 eV": 16, "3 eV": 8.6, "5 eV": 4.2}, "plasmonic_quality_−ε1/ε2_at_633_nm": 0.38, "colour_CIELAB": {"L*": 81, "a*": -1, "b*": 5, "C*": 5}, "sunlight_absorbed_by_an_opaque_piece_percent": 37, "daylight_through_a_10_nm_film_percent": 29, "width_of_hyperbolic_range_eV": 0.0, "absorption_of_a_small_sphere_in_water_um2_per_um3": {"400 to 700 nm": 23, "700 to 1350 nm": 5.2}, "mean_interband_ε2_from_800_to_2500_nm": 31}, "ground_state": {"method": "r²SCAN", "program": "dft", "energy_above_hull_meV_per_atom": 8, "magnetic_order": "none"}, "notes_on_the_results": {"notes": ["The free electrons' plasma energy is 5.09 eV (6.0 along b, 4.9 at 42° from a and 4.2 at 27° from c). The plasmon is given for light polarised in the direction in which the crystal conducts best. That polarisation's ε₁ first rises through zero at 4.57 eV, but with an ε₂ of 4.8 that is too damped to count as a plasmon. With such a loss a zero counts only if its width is under a fifth of its energy, and this one's width is more than that energy. That polarisation has no plasmon up to 24 eV.", "For light polarised in the direction in which the crystal conducts best, the ε₂ of the transitions between bands is already over 1 at 0.3 eV, the lowest energy that is looked at, so no onset is given.", "At 633 nm, depending on the polarisation, the reflectance runs from 57 to 61%, a contrast of 4 points.", "The absorption of a small sphere of it in water has no strong, clear peak between 0.5 and 5 eV, but rises to 69 μm² per μm³ by 5 eV. The sphere's plasmon needs ε₁ near −3.5 and a small ε₂.", "From 4.44 eV to 5.01 eV, ε₁ is negative for one polarisation and positive for another, and that is the widest of several such stretches. But to count as hyperbolic it has to be larger in size than ε₂ in both, and no such range is 0.05 eV wide. Within that stretch it comes nearest at 4.57 eV, where ε is −0.35 + 4.7i at 28° from a and 0.31 + 4.1i at 44° from c."]}, "run_times": {"this_property": ["r²SCAN single point with independent-particle optics (10 atoms, 600 k-points, 121 bands, k·p interpolation between the k-points): 40 s on 16 vCPUs (Intel Xeon)."]}}